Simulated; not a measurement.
{"formula": "MnSnSb", "space_group": "Fmmm", "property": "electric field gradients and quadrupole couplings", "method": {"name": "r²SCAN", "program": "dft", "known_error": "In our tests on 74 crystals, none a known magnet or with a U, 83 quadrupole couplings lay typically 10% from the measured ones, but small ones can be far off, and in four salts with nearly degenerate d orbitals Fe's Mössbauer splittings were mostly 1.6 to 3 times too large."}, "notes": ["The gradients are for atoms at rest. Vzz is the tensor's principal value of largest size. A coupling is the size of eQVzz/h, for the isotope's tabulated quadrupole moment Q (Stone, IAEA, INDC(NDS)-0833, 2021).", "Spin–orbit coupling is left out, which can move the gradients at and beside Sn and Sb. In our tests it moved some heavy elements' by next to nothing, and Bi's in Bi₂Se₃ by over half.", "The gradients are those of the magnetic state, whose order, uneven filling of the orbitals or slight distortion can give a site a gradient or an asymmetry that the structure's symmetry forbids. Where it makes a site's atoms differ, the largest is given. An NQR line leaves out the hyperfine field of that order, which would split it.", "The remaining notes are on the crystal's structure and ground state.", "r²SCAN puts grey tin, the reference for Sn, about 0.1 eV per atom too far below white tin, the metal (against the real difference in Mehl et al., arXiv:2010.07168). So a metal's formation energy can be about 0.1 eV too high for each Sn atom, as our fit to measured intermetallics also finds, with a wide scatter. That changes its energy above the hull only where elemental Sn is a competing phase.", "r²SCAN can give a metal moments that are too large, or that the real one lacks, and can choose the wrong order.", "r²SCAN's large moments on Mn made several metals' volumes over 5% too large in our tests."], "caution": "Some of these results are doubtful; see the notes after them.", "values": {"sites": {"Mn": {"Vzz_1e21_V_per_m2": -0.73, "asymmetry": 0.02, "isotope": "55Mn", "quadrupole_coupling_size_MHz": 5.79, "highest_NQR_line_MHz": 1.74}, "Sn": {"Vzz_1e21_V_per_m2": -14.1, "asymmetry": 0.1}, "Sb": {"Vzz_1e21_V_per_m2": -12.2, "asymmetry": 0.72, "Vzz_axis": "along b", "isotope": "121Sb", "quadrupole_coupling_size_MHz": 160, "highest_NQR_line_MHz": 44.4}}}, "structure": {"cell": {"a": 5.825, "b": 9.179, "c": 9.712}, "sites": [["Mn", "8f", 0.25, 0.25, 0.25], ["Sn", "8h", 0, 0.1649, 0], ["Sb", "8i", 0, 0, 0.3403]], "relaxed_in": "r²SCAN", "starting_structure": "a calculated one, made by putting other elements into a structure from the Materials Project or the Crystallography Open Database and relaxing it with the learned potential PET-OMat"}, "ground_state": {"method": "r²SCAN", "program": "dft", "energy_above_hull_meV_per_atom": 175, "magnetic_order": "antiferromagnetic"}, "notes_on_the_results": {"notes": ["By Löwdin's projections, Sb's p orbital along the axis of Vzz holds 1.24 electrons, and the two across it 1.08 each on average. These counts move charge from anions to cations, so they compare only between sites with like neighbours, and to about 0.03 electron. In our tests an imbalance of under 0.2 electron followed the gradient poorly.", "At Mn and Sn, a coarser mesh of k-points may change the gradient by up to a quarter, or by 0.04 × 10²¹ V/m² where it is small.", "The remaining notes are on the crystal's structure and ground state.", "Against the structure on which the magnetic orders were first compared, the lowest one's relaxation strains the crystal by up to 3.6%."]}, "run_times": {"this_property": ["r²SCAN single point with electric field gradients, 2 runs (6 atoms, spin-polarised): 37 s (1,372 k-points) and 97 s (2,880 k-points) on 16 vCPUs (AMD EPYC).", "r²SCAN single point (6 atoms, 9×9×9 k-mesh, spin-polarised): 32 s on 16 vCPUs (AMD EPYC).", "Together these used 44 vCPU-minutes."]}}